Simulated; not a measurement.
{"formula": "Mn2Pd4GaSn", "space_group": "R-3m", "property": "magnetocrystalline anisotropy and orbital moments", "method": {"name": "r²SCAN with spin–orbit coupling, in the projected form, by second variation, summed by tetrahedra", "program": "dft", "known_error": "On 20 ferromagnetic metals in our tests, given their measured structures and orders, it had the measured easy direction for 16 and the anisotropy constant within a factor of two for 10, but another order can reverse its sign. r²SCAN has no unique form for spins that can tilt. On 60 random magnets with small cells, in the DFT code but with smearing, older PAW data and coarser k-meshes, the spin–orbit part in its multicollinear form, which we trust less, differed from the projected form's by a median of 21%, and had the other sign for 6. In the projected form, second variation came within 10% of self-consistent runs for 56 of the 58 of those that had both."}, "notes": ["The anisotropy field is 2K/M, the magnetic hardness is √(K/μ₀M²), and the bound on the energy product is for a coercivity as large as that field.", "The anisotropy is for 0 K, and includes the dipolar energy. We haven't tested the orbital moments against measurements.", "An element's sites are numbered as they come in the structure.", "The remaining notes are on the crystal's structure and ground state.", "r²SCAN can give a metal moments that are too large, or that the real one lacks, and can choose the wrong order."], "values": {"anisotropy_constant_MJ_per_m3": 0.13, "anisotropy_energy_meV_per_magnetic_atom": 0.052, "easy_axis": "c", "direction_is_clear_of_the_k_point_error": true, "anisotropy_field_T": 0.41, "magnetic_hardness_parameter": 0.5, "bound_on_the_energy_product_kJ_per_m3": 135, "spin_magnetisation_T": 0.82, "orbital_moments_μB": {"spins along c": {"Mn": 0.014, "Pd1": 0.007, "Pd2": 0.012}, "spins along a": {"Mn": 0.015, "Pd1": 0.007, "Pd2": 0.012}}}, "structure": {"cell": {"a": 4.435, "c": 21.824}, "sites": [["Mn", "6c", 0, 0, 0.2503], ["Pd", "6c", 0, 0, 0.1191], ["Pd", "6c", 0, 0, 0.3714], ["Ga", "3a", 0, 0, 0], ["Sn", "3b", 0, 0, 0.5]], "relaxed_in": "r²SCAN", "starting_structure": "a calculated one, made by putting other elements into a structure from the Materials Project or the Crystallography Open Database and relaxing it with the learned potential PET-OMat"}, "ground_state": {"method": "r²SCAN", "program": "dft", "energy_above_hull_meV_per_atom": 9, "magnetic_order": "ferromagnetic"}, "notes_on_the_results": {"notes": ["Spin–orbit coupling is added to the collinear state by second variation. In r²SCAN the spin moments within atomic spheres are Mn 4.12, Pd1 0.09, Pd2 0.13, Sn −0.05 μB.", "The easy axis is c. Spins at right angles to it, along a, cost 0.052 meV per magnetic atom more, so K = 0.134 MJ/m³, to within about 0.007 from the k-points and how they are summed.", "In meV per magnetic atom, the energy along a less that along c is made of +0.053 from spin–orbit coupling in second variation with smearing, +0.000 from removing the smearing and −0.001 from the dipolar fields between the atoms (without a sample's shape). Half the change in each element's spin–orbit energy is Mn +0.011, Pd +0.045, Ga +0.001, Sn −0.007. That splits what two elements cause together equally between them, and would add up to the first part if second order were exact.", "Orbital moments are means over a site's atoms, projected on orthogonalised (Löwdin) atomic orbitals, in second variation, and positive where parallel to the atom's spin.", "The dipolar part is summed over the spin density of the run without spin–orbit coupling. It leaves out each atom's field on itself, taking an atom to be all the points that lie nearest to it. With touching spheres as the atoms, it would be +0.000 meV per magnetic atom, in place of −0.001.", "In its projected form, r²SCAN sees the spin density only along the direction that is being tested, so a tilt of the spins away from that direction has no exchange field.", "The finest k-mesh has 3,136 points. The directions' energies are summed on it by tetrahedra, which have no smearing but converge more slowly with the k-mesh. The density, the spin and orbital moments and the elements' shares have a Gaussian smearing of 0.1 eV. The PAW data and the cutoff, of 528 eV, are the defaults of the DFT code."]}, "run_times": {"this_property": ["r²SCAN single point (8 atoms, 392 k-points, spin-polarised): 25 s on 4 vCPUs (Intel Xeon).", "NumPy and SciPy, dipolar sum over the spin density: 5 s on 4 vCPUs (Intel Xeon).", "r²SCAN single point with force-theorem magnetic anisotropy, continued from the converged state, 2 runs (8 atoms, 392 k-points, spin-polarised): 86 s and 3.5 min (3,136-point k-mesh for the non-self-consistent bands) on 4 vCPUs (Intel Xeon).", "Together these used 22 vCPU-minutes."]}}